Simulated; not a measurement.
{"formula": "Mg6Pd2Ga", "space_group": "Immm", "property": "relaxed structure and formation energy", "method": {"name": "r²SCAN", "program": "dft", "known_error": "On alloys and other crystals with few anions or none in our tests, it missed measured formation enthalpies by 0.05 eV per atom and volumes by 1.5% on average. Its competing phases and elements may have used any of our builds. Put on one zero, their energies agreed within 0.13 meV per atom in nine of ten, but about one magnetic run in fifty ended in another state."}, "notes": ["A learned potential took the relaxation's first steps, and DFT finished it. No distortion of lower symmetry was looked for, except any that an order of spins or orbitals brings, so the crystal may be unstable against one.", "The hull is built from a list of measured and predicted phases of these elements, in the same method. Most of those were relaxed by a learned potential and then loosely by DFT, which in a few left the potential's cell as it was.", "In our tests the cohesive energies of 22 transition metals missed by 0.4 eV per atom on average, and a compound carries its elements' errors in proportion.", "The states at the Fermi level are averaged over about 0.1 eV.", "A label such as Mg1 counts that element's sites, in the structure's order.", "The formation energy is relative to hcp Mg, fcc Pd (ferromagnetic in r²SCAN, unlike the real metal; the moments lower that metal by about 10 meV per Pd atom) and α-Ga.", "Our list of phases has no other structure of this formula, so none was compared."], "values": {"formation_energy_eV_per_atom": -0.382, "energy_above_hull_meV_per_atom": 39, "cohesive_energy_eV_per_atom": 2.75, "band_gap_eV": 0.0, "states_at_fermi_level_per_eV_per_atom": 0.34, "unenhanced_sommerfeld_coefficient_mJ_per_K2_per_mol_of_atoms": 0.79, "density_g_per_cm3": 4.09, "volume_Å3_per_atom": 19.31, "magnetic_order": "none", "dimensions_of_bonding": 3, "is_polar": false, "nearest_neighbours_Å": {"Mg–Pd": 2.58, "Pd–Ga": 2.65, "Mg–Ga": 2.89}, "neighbours": {"Mg1": "3 Pd (1 at 2.58 and 2 at 2.76 Å), 1 Ga at 3.03 Å and 7 Mg at 3.06 to 3.20 Å", "Mg2": "2 Pd at 2.60 and 2.74 Å, 2 Ga at 2.89 and 2.90 Å and 9 Mg at 3.17 to 3.50 Å", "Mg3": "3 Pd (2 at 2.73 and 1 at 2.79 Å), 2 Ga at 2.98 and 3.18 Å and 10 Mg at 3.07 to 3.61 Å", "Pd1": "8 Mg (2 at 2.60, 4 at 2.76 and 2 at 2.79 Å), 1 Ga at 2.65 Å and 1 Pd at 3.02 Å", "Pd2": "8 Mg (2 at 2.58, 4 at 2.73 and 2 at 2.74 Å) and 1 Pd at 2.74 Å", "Ga1": "2 Pd at 2.65 Å and 8 Mg (4 at 2.89 and 4 at 2.98 Å)", "Ga2": "12 Mg (4 at 2.90, 4 at 3.03 and 4 at 3.18 Å) [icosahedron]"}, "lowest_mixture_of_other_formulas": [{"formula": "Mg4PdGa", "space_group": "I422", "share_of_atoms": 0.424, "formation_energy_eV_per_atom": -0.362, "structure_is_from": "Alexandria"}, {"formula": "Mg26Pd7", "space_group": "Fm-3", "share_of_atoms": 0.333, "formation_energy_eV_per_atom": -0.366, "structure_is_by_analogy": true}, {"formula": "Mg3Pd2Ga", "space_group": "Fd-3m", "share_of_atoms": 0.242, "formation_energy_eV_per_atom": -0.602, "structure_is_by_analogy": true}], "energy_above_that_mixture_meV_per_atom": 39}, "structure": {"cell": {"a": 8.319, "b": 8.706, "c": 9.599}, "sites": [["Mg", "8l", 0, 0.1998, 0.1592], ["Mg", "8m", 0.3049, 0, 0.2492], ["Mg", "8n", 0.3156, 0.2933, 0], ["Pd", "4e", 0.1813, 0, 0], ["Pd", "4i", 0, 0, 0.3575], ["Ga", "2b", 0, 0.5, 0.5], ["Ga", "2d", 0.5, 0, 0.5]], "relaxed_in": "r²SCAN", "before_relaxation": {"source": "a calculated one from the Alexandria database", "space_group": "Immm", "cell": {"a": 8.326, "b": 8.635, "c": 9.96}, "sites": [["Mg", "8l", 0, 0.1957, 0.1561], ["Mg", "8m", 0.3061, 0, 0.248], ["Mg", "8n", 0.3128, 0.2978, 0], ["Pd", "4e", 0.1871, 0, 0], ["Pd", "4i", 0, 0, 0.358], ["Ga", "2b", 0, 0.5, 0.5], ["Ga", "2d", 0.5, 0, 0.5]]}}, "notes_on_the_results": {"notes": ["The relaxed crystal is itself among the listed phases, one from Alexandria.", "No moments survive from a start with parallel spins."]}, "run_times": {"relaxation_and_ground_state": ["The learned potential PET-MAD, first guess at the structure, which DFT may not use (18 atoms): 11 s on 4 vCPUs (Intel Xeon).", "r²SCAN single point, 2 runs (18 atoms): 14 s (96 k-points, light settings) and 21 s (3×3×3 k-mesh, spin-polarised) on 4 vCPUs.", "r²SCAN single point, 2 runs (18 atoms): 7 s (96 k-points, spin-polarised, light settings) and 14 s (256 k-points) on 16 vCPUs.", "r²SCAN relaxation, 2 runs (18 atoms): 17 s (256 k-points, 4 steps) and 20 s (5×5×5 k-mesh, 7 steps) on 16 vCPUs.", "r²SCAN single point with band energies (18 atoms, 5×5×5 k-mesh, bands at 153 k-points): 16 s on 16 vCPUs (AMD EPYC).", "Together these used 23 vCPU-minutes."]}}